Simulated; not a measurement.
{"formula": "BaMnO3", "space_group": "P6_3/mmc", "property": "magnetocrystalline anisotropy and orbital moments", "method": {"name": "r²SCAN with spin–orbit coupling, in the projected form, by second variation, without the spins' canting", "program": "dft", "known_error": "On insulators with first-row d³ or high-spin d⁵ ions in our tests, it missed the measured anisotropy by up to 0.35 meV per magnetic atom. On eight of those in the DFT code, second variation missed by up to 0.13 meV, which was half of that crystal's measured value, and gave the wrong sign for one with a tiny anisotropy. r²SCAN has no unique form for spins that can tilt. On 60 random magnets with small cells, in the DFT code but with older PAW data and coarser k-meshes, the spin–orbit part in its multicollinear form, which we trust less, differed from the projected form's by a median of 21%, and had the other sign for 6."}, "notes": ["These values belong to the calculated collinear order, which may well not be the real one, and another order would have others.", "Spin–orbit coupling is added to the collinear state by second variation. In r²SCAN the spin moments within atomic spheres are Mn ±2.41 μB. This calculation leaves out the U, so its moments and gap differ from the ground state's. Without spin–orbit coupling, and on a rough k-mesh, the gap is about 2.7 eV.", "The anisotropy is for 0 K, and includes the dipolar energy. We haven't tested the orbital moments against measurements.", "The remaining notes are on the crystal's structure and ground state.", "In our tests on oxides, the gap in r²SCAN with a U missed measured ones by 0.5 eV on average, and was about as often too wide as too narrow.", "r²SCAN+U can choose the wrong magnetic order, or give one to a crystal that really has none."], "structure": {"cell": {"a": 5.715, "c": 4.842}, "sites": [["Ba", "2c", "1/3", "2/3", 0.25], ["Mn", "2a", 0, 0, 0], ["O", "6h", 0.8517, 0.7034, 0.25]], "relaxed_in": "r²SCAN+U (U = 1.7 eV on Mn)", "starting_structure": "a measured one from the Crystallography Open Database"}, "values": {"anisotropy_constant_MJ_per_m3": -0.31, "anisotropy_energy_meV_per_magnetic_atom": -0.13, "easy_plane_at_right_angles_to": "c", "direction_is_clear_of_the_known_error": false, "orbital_moments_μB": {"spins along c": {"Mn": -0.01}, "spins along b": {"Mn": -0.011}}}, "ground_state": {"method": "r²SCAN+U", "program": "dft", "energy_above_hull_meV_per_atom": 0, "magnetic_order": "antiferromagnetic"}, "notes_on_the_results": {"notes": ["In the calculated order, spins are opposed in all of the Mn–Mn pairs at 2.42 Å. The real crystal's pattern can be another.", "The spins come out lying in the plane at right angles to c. Along c they cost 0.132 meV per magnetic atom more, so K = −0.308 MJ/m³. In our tests on insulators semilocal functionals have missed by as much as this K, so which direction is easiest is in some doubt. The order has less symmetry than the crystal, and this is for the domain whose spins are reversed by the shortest step along [110] and kept by that along b.", "In meV per magnetic atom, the energy along b less that along c is made of −0.062 from spin–orbit coupling in second variation and −0.069 from the dipolar fields between the atoms (without a sample's shape). Half the change in each element's spin–orbit energy is Ba +0.004, Mn −0.067, O +0.000. That splits what two elements cause together equally between them, and would add up to the first part if second order were exact.", "Orbital moments are means over a site's atoms, projected on orthogonalised (Löwdin) atomic orbitals, in second variation, and positive where parallel to the atom's spin.", "The dipolar part is summed over the spin density of the run without spin–orbit coupling. It leaves out each atom's field on itself, taking an atom to be all the points that lie nearest to it. With touching spheres as the atoms, it would be −0.075 meV per magnetic atom, in place of −0.069.", "In its projected form, r²SCAN sees the spin density only along the direction that is being tested, so a tilt of the spins away from that direction has no exchange field. Symmetry lets the spins cant when they lie along some of these directions. The projected form leaves out the energy of that canting, which can exceed the whole anisotropy, and reverse its sign. Second variation in the multicollinear form, which includes canting but can also give an ion a false anisotropy, above all one of spin ½, would make the whole energy along b less that along c −0.137 meV per magnetic atom, in place of −0.132.", "The finest k-mesh has 256 points, with a smearing of 0.05 eV. The directions are compared by their free energies at that smearing. The PAW data and the cutoff, of 594 eV, are the defaults of the DFT code."]}, "run_times": {"this_property": ["r²SCAN single point (20 atoms, 32 k-points, spin-polarised): 43 s on 4 vCPUs (Intel Xeon).", "NumPy and SciPy, dipolar sum over the spin density: 22 s on 4 vCPUs (Intel Xeon).", "r²SCAN single point with force-theorem magnetic anisotropy, continued from the converged state, 3 runs (20 atoms, 32 k-points, spin-polarised): from 3.8 min to 12 min (256-point k-mesh for the non-self-consistent bands) on 4 vCPUs (Intel Xeon), summing to 27 min.", "Together these used 1.9 vCPU-hours."]}}